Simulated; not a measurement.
{"formula": "SiP2O7", "space_group": "P6_3/m", "property": "large polarons", "method": {"name": "r²SCAN, by Fröhlich's model and Feynman's solution of it, from the band masses, the Born charges and the vibrations at Γ", "program": "dft", "known_error": "In our tests on six simple semiconductors and halides, the electrons' coupling lay within 20% of the value that follows from measurements in five (listed by Devreese, arXiv:cond-mat/0004497) and was half of it in CuCl (whose measured phonon we took from memory), and holes, edges of d or f bands and compounds of Pb, Bi or Po weren't tested."}, "notes": ["Masses are in electron masses, at the polar phonons' energy from each band edge, and α is the Fröhlich coupling. The model leaves out short-range forces, which can trap a carrier whatever its α.", "The remaining notes are on the crystal's structure and ground state.", "A real form can lie above another if it is made at high pressure or temperature. DFT can also misrank two forms, as r²SCAN puts rutile above anatase, and hcp Co above bcc.", "The gap in r²SCAN is typically 20 to 30% too narrow, by our tests."], "values": {"electron_frohlich_coupling": 1.86, "electron_polaron_binding_meV": 209, "electron_polaron_mass_m_e": 0.77, "hole_frohlich_coupling": 4.09, "hole_polaron_binding_meV": 473, "hole_polaron_mass_m_e": 9.9, "mean_longitudinal_polar_phonon_meV": 110}, "structure": {"cell": {"a": 4.72, "c": 12.032}, "sites": [["Si", "2b", 0, 0, 0], ["P", "4f", "1/3", "2/3", 0.12], ["O", "2c", "1/3", "2/3", 0.25], ["O", "12i", 0.064, 0.3298, 0.086]], "relaxed_in": "r²SCAN", "starting_structure": "a calculated one from the Open Quantum Materials Database"}, "ground_state": {"method": "r²SCAN", "program": "dft", "energy_above_hull_meV_per_atom": 6, "magnetic_order": "none"}, "notes_on_the_results": {"notes": ["ε∞ is 2.51 and ε₀ is 5.78, and 1/ε∞ − 1/ε₀, as a mean over directions, is 0.226. The longitudinal polar modes that screen most lie between 70 and 160 meV.", "Electrons, at Γ: the conductivity mass is 0.54, and α uses ⟨√m⟩² = 0.53. Summed over the polar modes, α is 1.86, and with a mean phonon of 109 meV the length √(ħ/2mω) is 8.1 Å. The polaron is bound by 209 meV, and its mass is 0.77.", "Holes, at Γ: the conductivity mass is 3.1, and α uses ⟨√m⟩² = 2.6, over 2 bands. Summed over the polar modes, α is 4.09, and with a mean phonon of 109 meV the length √(ħ/2mω) is 3.7 Å. The polaron is bound by 473 meV, and its mass is 9.9. With the band's anisotropy, the coupling adds to the polaron's mass, to first order, as α = 5.02 would in a round band. The bands' mixing, which is left out, would make the polaron heavier. By direction and band, the masses run from about 1.3 to 9.2 or more, so one mass stands for them only roughly. So heavy a carrier, with so short a length, may really be a small polaron, which this model doesn't describe. Many carriers would lie further from the edge than the band was followed, so the conductivity mass and the polaron's mass are rough. Another valley at M, 0.06 eV further from the gap, is left out.", "Each band within 0.12 eV of an edge is calculated out to 0.4 Å⁻¹ from it, and interpolated smoothly between the calculated directions. The conductivity mass is from the carriers' mean squared speed in those bands, by Boltzmann's weights. Their kT is set to two fifths of the phonons' energy, so that a parabolic band's current would be carried at that energy.", "For the coupling and the range of masses, a band is taken as a parabola in each direction, which understates α and the polaron's mass where it flattens further out. Where it doesn't reach the phonons' energy, the parabola is fitted where it comes nearest to that, and is rough. In the coupling, a split-off band counts by its Boltzmann factor at 300 K, or is left out if it's over 0.04 eV away and flat in some direction. A polaron's mass is the conductivity mass times the factor that Feynman's whole solution gives for the ellipsoid that best fits its band.", "The remaining notes are on the crystal's structure and ground state.", "The crystal lies 6 meV per atom above another structure of this formula, a measured one (COD 8103663) in space group P2_1/c."]}, "run_times": {"this_property": ["r²SCAN DFPT Γ-point phonons, permittivity and Born charges with their ground state (20 atoms, 50 k-points, further k-points of its own for the field's response): 34 s on 16 vCPUs (AMD EPYC).", "r²SCAN single point with band energies (20 atoms, 50 k-points, bands at 49 k-points): 7 s on 16 vCPUs (AMD EPYC).", "r²SCAN single point with band energies, 3 runs (20 atoms, 50 k-points, bands at 21 k-points): 11 to 13 s each on 4 vCPUs (AMD EPYC), summing to 35 s.", "r²SCAN single point with band energies (20 atoms, 50 k-points, bands at 169 k-points): 37 s on 4 vCPUs (Intel Xeon).", "Together these used 16 vCPU-minutes."]}}